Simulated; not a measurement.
{"material": "HfO2 with Zr on 50% of the cation sites, with the dopants filling adjacent cation planes in turn, normal to the polar phase's b axis, stress-free", "wanted": "its permittivity, stiffness and piezoelectric constants", "series": ["HfO2 with n Zr on cation sites, in a cell of 32 formula units, with the dopants filling adjacent cation planes in turn, normal to the polar phase's b axis, stress-free: the number n changes", "HfO2 with 16 Zr on cation sites, in a cell of 32 formula units, stress-free: the dopants' arrangement changes"], "method": "Plane-wave PAW DFT in our DFT code, at 0 K, in a neutral periodic cell of 32 formula units, Hf16Zr16O64, with a smooth cutoff centred at 570 eV (510 in HSE06). Structures were searched with the learned potential PET-MAD, and relaxed on the forces of r²SCAN+rVV10. The search for the tetragonal phase leans against forms in which Hf and Zr lose their eighth bond, so such a form can lie lower. The cell's edges are relaxed and its angles held, but for the monoclinic one. Values in r²SCAN, PBEsol, LDA and HSE06 are each relaxed again in that functional, on its own lattice. Gaps are between the last filled and the first empty level on four k-points that include Γ, after a search for lower electronic states. Optical permittivities and Born charges are by perturbation theory, on k-points that our DFT code refines. The ions' harmonic response, the stiffness and the Berry phases are by finite differences on the k-point (¼, ¼, ¼), and in HSE06 on those four points.", "definitions": "Permittivities are relative and at fixed strain, stiffnesses are at fixed field, and piezoelectric constants are the proper ones. All are those of one domain, with no part from moving walls, hopping defects or a change of phase. Axes 1, 2 and 3 are x, y and z, which lie along or near each cell's a, b and c. In the polar phase a is the long axis, and c points along the polarisation as counted from the fluorite structure. The tetragonal phase has a cell like the fluorite's, and its fourfold axis is that of its largest shift, which is usually a. d33f is along c, with the plane across it clamped. A mean is a third of the trace. The effective polar frequency is that at which one vibration with all the Born charges' strength would give the ions' part of the permittivity. The shifts are means along axis 3, for a field or a strain along it, and linearity is tested only there. Coordinations are Hoppe's effective ones.", "known_errors": ["Mean errors of r²SCAN+rVV10 against measurements at room temperature, with marks that were set beforehand: monoclinic and polar fluorites' static permittivity, 17% on 4 values (mark 25%); bulk yttria-stabilised zirconia's static permittivity, 21% on 4 values (mark 20%) and 44% on 1 change with doping, which misses; doped tetragonal and cubic films' static permittivity, 41% on 6 values (mark 25%), which misses; yttria-stabilised zirconia's optical permittivity, 9% on 1 value (mark 10%).", "For HfO2 and its alloys alone, the sizes were off by these amounts: static permittivity −31 to +145% (8 values).", "For ZrO2 and its alloys alone, the sizes were off by these amounts: static permittivity −11 to +27% (6 values); optical permittivity +9% (1 value).", "Laboratories differ by up to about half on these permittivities. Stiffnesses, piezoelectric constants, strained films and uncompensated vacancies weren't checked against measurements.", "Against denser k-meshes, in one or two doped cells, the semilocal permittivities, stiffnesses and e33 moved by 0.2% at most, and the shears' e by under 2%, but the one k-point splits tetragonal HfO2's two equal principal values by up to 6%.", "In 16 polar cells VASP, along our DFT code's patterns of shifts, differed on average by 2.9% in the ions' part of ε33, 3.7% in e33 and 0.6% in C33.", "In 3 doped hafnias, the standard deviation between two or three quasi-random arrangements was 0 to 2% in the monoclinic phase's mean static permittivity, 1 to 5% in the polar one's, 18 to 39% in the tetragonal one's and 7 to 43% in e33.", "In 5 doped zirconias, the standard deviation between two or three quasi-random arrangements was 0 to 1% in the monoclinic phase's mean static permittivity, 1 to 10% in the polar one's, 2 to 7% in the tetragonal one's and 3 to 32% in e33."], "doubts": ["Some of these results are doubtful; see the notes after them."], "phases": {"polar orthorhombic (Pca2₁)": {"mean_static_permittivity": {"r²SCAN+rVV10": 22.9, "r²SCAN": 23.7, "PBEsol": 24.3, "LDA": 22.8, "HSE06": 22.7}, "static_permittivity_11_22_33": {"r²SCAN+rVV10": [20.0, 24.8, 23.9], "r²SCAN": [20.5, 25.8, 24.7], "PBEsol": [21.3, 26.8, 24.8], "LDA": [20.1, 25.1, 23.2], "HSE06": [19.7, 24.6, 23.8]}, "mean_optical_permittivity": {"r²SCAN+rVV10": 4.9, "r²SCAN": 4.88, "PBEsol": 5.33, "LDA": 5.33, "HSE06": 4.56}, "e33_C_per_m2": {"r²SCAN+rVV10": -1.53, "r²SCAN": -1.38, "PBEsol": -1.45, "LDA": -1.62, "HSE06": -1.35}, "e31_C_per_m2": {"r²SCAN+rVV10": -1.6, "r²SCAN": -1.88, "PBEsol": -1.54, "LDA": -1.23, "HSE06": -1.92}, "e32_C_per_m2": {"r²SCAN+rVV10": -1.65, "r²SCAN": -1.66, "PBEsol": -1.58, "LDA": -1.52, "HSE06": -1.59}, "e15_C_per_m2": {"r²SCAN+rVV10": -0.24, "r²SCAN": -0.29, "PBEsol": -0.24, "LDA": -0.17, "HSE06": -0.31}, "e24_C_per_m2": {"r²SCAN+rVV10": 0.68, "r²SCAN": 0.68, "PBEsol": 0.73, "LDA": 0.74, "HSE06": 0.58}, "d33_pm_per_V": {"r²SCAN+rVV10": -2.4, "r²SCAN": -1.8, "PBEsol": -2.3, "LDA": -3.0, "HSE06": -1.7}, "d31_pm_per_V": {"r²SCAN+rVV10": -2.4, "r²SCAN": -3.7, "PBEsol": -2.4, "LDA": -1.1, "HSE06": -4.0}, "d32_pm_per_V": {"r²SCAN+rVV10": -2.4, "r²SCAN": -2.2, "PBEsol": -2.4, "LDA": -2.3, "HSE06": -1.9}, "d15_pm_per_V": {"r²SCAN+rVV10": -2.5, "r²SCAN": -3.3, "PBEsol": -2.7, "LDA": -1.7, "HSE06": -3.5}, "d24_pm_per_V": {"r²SCAN+rVV10": 7.3, "r²SCAN": 7.4, "PBEsol": 8.4, "LDA": 8.1, "HSE06": 6.2}, "d33f_pm_per_V": {"r²SCAN+rVV10": -3.91, "r²SCAN": -3.5, "PBEsol": -3.83, "LDA": -4.18, "HSE06": -3.32}, "C11_C22_C33_GPa": {"r²SCAN+rVV10": [396, 405, 392], "r²SCAN": [373, 404, 396], "PBEsol": [381, 389, 377], "LDA": [419, 408, 389], "HSE06": [370, 415, 407]}, "C23_C13_C12_GPa": {"r²SCAN+rVV10": [131, 116, 154], "r²SCAN": [130, 108, 143], "PBEsol": [129, 117, 151], "LDA": [137, 133, 170], "HSE06": [133, 105, 141]}, "C44_C55_C66_GPa": {"r²SCAN+rVV10": [93, 95, 135], "r²SCAN": [91, 89, 129], "PBEsol": [86, 89, 128], "LDA": [91, 98, 138], "HSE06": [95, 88, 130]}, "Hill_bulk_and_shear_moduli_GPa": {"r²SCAN+rVV10": [221, 116], "r²SCAN": [214, 113], "PBEsol": [215, 109], "LDA": [232, 115], "HSE06": [216, 115]}, "gap_eV": {"r²SCAN+rVV10": 4.66, "r²SCAN": 4.65, "PBEsol": 4.1, "LDA": 4.11, "HSE06": 5.81}, "lattice_constants_A": {"r²SCAN+rVV10": [5.25, 5.04, 5.063], "r²SCAN": [5.266, 5.051, 5.078], "PBEsol": [5.242, 5.035, 5.056], "LDA": [5.197, 4.997, 5.014], "HSE06": [5.256, 5.046, 5.072]}, "what_explains_them_in_r²SCAN+rVV10": {"volume_per_cation_site_A3": 33.49, "density_g_per_cm3": 8.273, "by_element": {"Zr": {"coordination": 6.8, "bond_A": 2.146, "bader_charge_e": 2.69, "mean_born_charge_e": 5.31, "shift_against_O_pm_per_MV_per_cm": 0.87, "shift_against_O_pm_per_percent_of_strain": -1.24}, "Hf": {"coordination": 6.8, "bond_A": 2.132, "bader_charge_e": 2.73, "mean_born_charge_e": 5.27, "shift_against_O_pm_per_MV_per_cm": 0.66, "shift_against_O_pm_per_percent_of_strain": -0.98}, "O": {"coordination": 3.4, "bond_A": 2.138, "bader_charge_e": -1.36, "mean_born_charge_e": -2.65}}, "anions'_mean_polar_shift_A": 0.288, "effective_polar_frequency_per_cm": 309, "ions'_part_of_the_permittivity_33": {"linear": 19.1, "between fields of ±1 MV/cm": 19.1}, "with_the_ions_clamped": {"e33_C_per_m2": 0.64, "C33_GPa": 439}, "ions'_part_of_e33_C_per_m2": {"linear": -2.17, "between strains of ±0.5%": -2.18}}}, "tetragonal (P4₂/nmc)": {"mean_static_permittivity": {"r²SCAN+rVV10": 60.4, "r²SCAN": 77.6, "PBEsol": 63.8, "LDA": 46.6, "HSE06": 63.2}, "static_permittivity's_principal_values": {"r²SCAN+rVV10": [17.5, 80.1, 83.6], "r²SCAN": [17.4, 104.5, 110.7], "PBEsol": [18.8, 84.3, 88.2], "LDA": [19.1, 59.3, 61.2], "HSE06": [17.7, 84.9, 86.9]}, "mean_optical_permittivity": {"r²SCAN+rVV10": 4.94, "r²SCAN": 4.91, "PBEsol": 5.38, "LDA": 5.41, "HSE06": 4.6}, "Hill_bulk_and_shear_moduli_GPa": {"r²SCAN+rVV10": [202, 76]}, "gap_eV": {"r²SCAN+rVV10": 4.82, "r²SCAN": 4.83, "PBEsol": 4.23, "LDA": 4.15, "HSE06": 5.96}, "lattice_constants_A": {"r²SCAN+rVV10": [5.188, 5.064, 5.064], "r²SCAN": [5.213, 5.075, 5.075], "PBEsol": [5.173, 5.057, 5.057], "LDA": [5.107, 5.017, 5.017], "HSE06": [5.194, 5.066, 5.066]}, "share_of_Hf_and_Zr_with_eight_bonds_of_those_that_vacancies_allow": {"r²SCAN+rVV10": 1.0, "r²SCAN": 1.0, "PBEsol": 1.0, "LDA": 1.0, "HSE06": 1.0}, "what_explains_them_in_r²SCAN+rVV10": {"volume_per_cation_site_A3": 33.26, "density_g_per_cm3": 8.33, "by_element": {"Zr": {"coordination": 6.7, "bond_A": 2.155, "bader_charge_e": 2.7, "mean_born_charge_e": 5.39, "shift_against_O_pm_per_MV_per_cm": 2.97}, "Hf": {"coordination": 6.6, "bond_A": 2.14, "bader_charge_e": 2.74, "mean_born_charge_e": 5.34, "shift_against_O_pm_per_MV_per_cm": 3.0}, "O": {"coordination": 3.3, "bond_A": 2.148, "bader_charge_e": -1.36, "mean_born_charge_e": -2.68}}, "anions'_mean_tetragonal_shift_along_a_b_c_A": [0.26, 0.0, 0.0], "effective_polar_frequency_per_cm": 178, "ions'_part_of_the_permittivity_33": {"linear": 75.2, "between fields of ±1 MV/cm": 74.5}}}, "monoclinic (P2₁/c)": {"mean_static_permittivity": {"r²SCAN+rVV10": 18.5, "r²SCAN": 18.8, "PBEsol": 19.4, "LDA": 18.5, "HSE06": 18.1}, "static_permittivity's_principal_values": {"r²SCAN+rVV10": [15.1, 19.3, 21.1], "r²SCAN": [15.5, 19.6, 21.4], "PBEsol": [15.9, 20.1, 22.2], "LDA": [15.1, 19.2, 21.2], "HSE06": [15.2, 18.6, 20.4]}, "mean_optical_permittivity": {"r²SCAN+rVV10": 4.74, "r²SCAN": 4.7, "PBEsol": 5.13, "LDA": 5.14, "HSE06": 4.39}, "Hill_bulk_and_shear_moduli_GPa": {"r²SCAN+rVV10": [180, 99]}, "gap_eV": {"r²SCAN+rVV10": 4.34, "r²SCAN": 4.33, "PBEsol": 3.75, "LDA": 3.75, "HSE06": 5.47}, "lattice_constants_A": {"r²SCAN+rVV10": [5.275, 5.11, 5.208], "r²SCAN": [5.312, 5.133, 5.203], "PBEsol": [5.283, 5.112, 5.193], "LDA": [5.228, 5.067, 5.161], "HSE06": [5.313, 5.139, 5.185]}, "what_explains_them_in_r²SCAN+rVV10": {"angles_deg": [90.0, 90.0, 99.2], "volume_per_cation_site_A3": 34.64, "density_g_per_cm3": 8.0, "by_element": {"Zr": {"coordination": 6.7, "bond_A": 2.14, "bader_charge_e": 2.68, "mean_born_charge_e": 5.24, "shift_against_O_pm_per_MV_per_cm": 0.55}, "Hf": {"coordination": 6.7, "bond_A": 2.128, "bader_charge_e": 2.72, "mean_born_charge_e": 5.2, "shift_against_O_pm_per_MV_per_cm": 0.5}, "O": {"coordination": 3.4, "bond_A": 2.135, "bader_charge_e": -1.35, "mean_born_charge_e": -2.61}}, "effective_polar_frequency_per_cm": 348, "ions'_part_of_the_permittivity_33": {"linear": 14.5, "between fields of ±1 MV/cm": 14.5}}}}, "changes": {"from": "HfO2 with Zr on 50% of the cation sites, stress-free", "the polar phase's mean static permittivity": {"r²SCAN+rVV10": 0.0, "r²SCAN": 0.1, "PBEsol": 0.1, "LDA": 0.1, "HSE06": 0.0, "methods_agree_on_the_sign": "too close to tell"}, "the polar phase's e33, in C/m²": {"r²SCAN+rVV10": -0.01, "r²SCAN": -0.01, "PBEsol": -0.01, "LDA": -0.01, "HSE06": 0.0, "methods_agree_on_the_sign": "too close to tell"}, "the polar phase's d33 with its plane clamped, in pm/V": {"r²SCAN+rVV10": -0.02, "r²SCAN": -0.02, "PBEsol": -0.01, "LDA": -0.02, "HSE06": 0.0, "methods_agree_on_the_sign": "too close to tell"}, "the tetragonal phase's mean static permittivity": {"r²SCAN+rVV10": 0.1, "r²SCAN": -0.4, "PBEsol": 0.3, "LDA": 0.4, "HSE06": 0.2, "methods_agree_on_the_sign": "too close to tell"}, "the monoclinic phase's mean static permittivity": {"r²SCAN+rVV10": 0.0, "r²SCAN": 0.0, "PBEsol": 0.0, "LDA": 0.0, "HSE06": 0.0, "methods_agree_on_the_sign": "too close to tell"}}, "r²SCAN+rVV10_structure_of_the_polar_phase": {"cell_A": [[10.499, 0.0, 0.0], [0.0, 10.081, 0.0], [0.0, 0.0, 10.126]], "fractional_positions": {"Zr": "0.9847 0.9924 0.9995; 0.9847 0.9924 0.4995; 0.0153 0.7576 0.7495; 0.0153 0.7576 0.2495; 0.7654 0.9925 0.7495; 0.7654 0.9925 0.2495; 0.7346 0.7575 0.9995; 0.7346 0.7575 0.4995; 0.4847 0.9924 0.9995; 0.4847 0.9924 0.4995; 0.5153 0.7576 0.7495; 0.5153 0.7576 0.2495; 0.2654 0.9925 0.7495; 0.2654 0.9925 0.2495; 0.2346 0.7575 0.9995; 0.2346 0.7575 0.4995", "Hf": "0.9837 0.4903 0.0007; 0.9837 0.4903 0.5007; 0.0163 0.2597 0.7507; 0.0163 0.2597 0.2507; 0.7664 0.4903 0.7507; 0.7664 0.4903 0.2507; 0.7336 0.2597 0.0007; 0.7336 0.2597 0.5007; 0.4837 0.4903 0.0007; 0.4837 0.4903 0.5007; 0.5163 0.2597 0.7507; 0.5163 0.2597 0.2507; 0.2664 0.4903 0.7507; 0.2664 0.4903 0.2507; 0.2336 0.2597 0.0007; 0.2336 0.2597 0.5007", "O": "0.8662 0.8560 0.8735; 0.8838 0.8560 0.6235; 0.8662 0.8560 0.3735; 0.8838 0.8560 0.1235; 0.9336 0.5880 0.8205; 0.8165 0.5881 0.5704; 0.9336 0.5880 0.3205; 0.8165 0.5881 0.0704; 0.8669 0.3547 0.8758; 0.8831 0.3547 0.6258; 0.8669 0.3547 0.3758; 0.8831 0.3547 0.1258; 0.9345 0.0906 0.8170; 0.8156 0.0907 0.5669; 0.9345 0.0906 0.3170; 0.8156 0.0907 0.0669; 0.6162 0.8940 0.8735; 0.6338 0.8940 0.6235; 0.6162 0.8940 0.3735; 0.6338 0.8940 0.1235; 0.6845 0.6593 0.8168; 0.5655 0.6593 0.5669; 0.6845 0.6593 0.3168; 0.5655 0.6593 0.0669; 0.6169 0.3953 0.8758; 0.6331 0.3953 0.6258; 0.6169 0.3953 0.3758; 0.6331 0.3953 0.1258; 0.6835 0.1620 0.8204; 0.5665 0.1620 0.5705; 0.6835 0.1620 0.3204; 0.5665 0.1620 0.0705; 0.3662 0.8560 0.8735; 0.3838 0.8560 0.6235; 0.3662 0.8560 0.3735; 0.3838 0.8560 0.1235; 0.4336 0.5880 0.8205; 0.3165 0.5881 0.5704; 0.4336 0.5880 0.3205; 0.3165 0.5881 0.0704; 0.3669 0.3547 0.8758; 0.3831 0.3547 0.6258; 0.3669 0.3547 0.3758; 0.3831 0.3547 0.1258; 0.4345 0.0906 0.8170; 0.3156 0.0907 0.5669; 0.4345 0.0906 0.3170; 0.3156 0.0907 0.0669; 0.1162 0.8940 0.8735; 0.1338 0.8940 0.6235; 0.1162 0.8940 0.3735; 0.1338 0.8940 0.1235; 0.1845 0.6593 0.8168; 0.0655 0.6594 0.5669; 0.1845 0.6593 0.3168; 0.0655 0.6594 0.0669; 0.1169 0.3953 0.8758; 0.1331 0.3953 0.6258; 0.1169 0.3953 0.3758; 0.1331 0.3953 0.1258; 0.1835 0.1619 0.8204; 0.0665 0.1620 0.5705; 0.1835 0.1620 0.3204; 0.0665 0.1620 0.0705"}}, "notes_on_the_results": {"doubts": ["The methods disagree widely on the tetragonal phase's mean static permittivity: from 46.6 to 77.6."]}, "run_times": ["one phase's search with PET-MAD, and its r²SCAN+rVV10 relaxations in our DFT code, 6 runs (96 atoms): 57 to 411 s each on 8 vCPUs (AMD EPYC, Intel Xeon).", "r²SCAN+rVV10 relaxations and responses to fields and strains, for 3 phases, in our DFT code (96 atoms): 8,871 s on 16 vCPUs (Intel Xeon Platinum 8488C).", "the phases relaxed again in r²SCAN, in our DFT code, with steps from PET-MAD (96 atoms): 183 s on 8 vCPUs (Intel Xeon).", "r²SCAN relaxations and responses to fields and strains, for 3 phases, in our DFT code (96 atoms): 3,535 s on 16 vCPUs (Intel Xeon 6975P-C).", "the phases relaxed again in PBEsol, in our DFT code, with steps from PET-MAD (96 atoms): 134 s on 8 vCPUs (Intel Xeon).", "PBEsol relaxations and responses to fields and strains, for 3 phases, in our DFT code (96 atoms): 3,026 s on 16 vCPUs (Intel Xeon).", "the phases relaxed again in LDA, in our DFT code, with steps from PET-MAD (96 atoms): 155 s on 8 vCPUs (Intel Xeon).", "LDA relaxations and responses to fields and strains, for 3 phases, in our DFT code (96 atoms): 3,351 s on 16 vCPUs (Intel Xeon).", "HSE06 relaxations and responses to fields and strains, for 3 phases, in our DFT code (96 atoms): 25,496 s on 16 vCPUs (Intel Xeon 6975P-C)."]}